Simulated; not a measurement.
{"formula": "Cs2TlBiO4", "space_group": "I-4", "property": "spin–orbit splittings at the band edges", "method": {"name": "r²SCAN with spin–orbit coupling", "program": "dft", "known_error": "In our tests on 11 semiconductors with no atom heavier than tellurium, r²SCAN's split-off energies were typically 5% under the measured ones (in Carrier and Wei, arXiv:cond-mat/0403409), while its gaps are usually too narrow, and its spin splittings have had only one test against measurement (Sakano et al., arXiv:1205.3005)."}, "notes": ["The bands, and so the gap, were made self-consistent with spin–orbit coupling, with no atom moved.", "Coordinates of k are in the reciprocal axes of the conventional cell.", "The remaining notes are on the crystal's structure and ground state.", "With spin–orbit coupling a gap in r²SCAN is usually too narrow, so it needn't be nearer the real one than the gap without."], "caution": "Some of these results are doubtful; see the notes after them.", "structure": {"cell": {"a": 6.587, "c": 8.702}, "sites": [["Cs", "2a", 0, 0, 0], ["Cs", "2c", 0, 0.5, 0.25], ["Tl", "2b", 0, 0, 0.5], ["Bi", "2d", 0, 0.5, 0.75], ["O", "8g", 0.1434, 0.249, 0.6231]], "relaxed_in": "r²SCAN", "starting_structure": "a calculated one from the Alexandria database"}, "values": {"r²SCAN_gap_without_the_coupling_eV": 1.09, "r²SCAN_gap_with_the_coupling_eV": 0.87, "valence_top_at": "near k = (0.02, 0.02, 1)", "conduction_bottom_at": "zone-boundary point k = (0.5, 0.5, 0.5)", "valence_spin_splitting_meV": 6, "valence_spin_splitting_coefficient_α_eV_Å": 0.11, "conduction_spin_splitting_meV": 310}, "ground_state": {"method": "r²SCAN", "program": "dft", "energy_above_hull_meV_per_atom": 74, "magnetic_order": "none"}, "notes_on_the_results": {"notes": ["In so narrow a gap the coupling may have inverted the bands, which this calculation doesn't check.", "Without the coupling, neither edge is a threefold level that lies clear of the other bands, so no split-off energy is given.", "Spins at the valence edge: the band's two branches lie 6.4 meV apart. The edge lies 0.028 Å⁻¹ from the zone-boundary point k = (0, 0, 1), where time reversal makes them meet, and 1.4 meV higher than the band there. Near that point they part by 2αk, with a linear coefficient α of 0.11 eV Å across [0 0 1] and next to nothing along it. The spins turn the opposite way to k as k goes round the point, in Dresselhaus's pattern. Their component along any one axis makes up at most 50% of their squared length, with each direction of k weighted by its splitting squared. Rashba's pattern makes up 0% of the spins' squared length, with the same weights.", "Spins at the conduction edge: the band's two branches lie 312 meV apart, with their spins along [0 0 1]. The edge is a valley away from the k-points at which time reversal makes them meet, so it has no linear coefficient. Of such points the band comes nearest to the edge at the zone-boundary point k = (0.5, 0.5, 0), 230 meV higher, near which its branches part by 2αk, with α of 0.71 eV Å along [0 0 1], 0.57 roughly along [2 −3 0], and next to nothing at right angles to both.", "The remaining notes are on the crystal's structure and ground state.", "At its size, the gap in r²SCAN is typically 20 to 40% too narrow, by our tests, and can be under half the real one."]}, "run_times": {"this_property": ["r²SCAN+SOC single point with band energies (8 atoms, 4×4×4 k-mesh, with a search for the band edges over many further k-points): 22 s on 16 vCPUs (Intel Xeon)."]}}